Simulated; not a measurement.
{"formula": "MoFe4Ni", "space_group": "F-43m", "property": "magnetic moments under pressure", "method": {"name": "r²SCAN, from cells of slightly less and more volume with the shape and atoms relaxed, at 0 K", "program": "dft", "known_error": "In our tests of r²SCAN on three strongly magnetic metals, the net moment's fall with pressure was within 12% of the measured one in two of them, but three times too small in YFe₂, and in 29 crystals whose d ln m/d ln V was 1 or more, another meta-GGA found no magnetic order in half, and typically differed by a factor of two in the rest."}, "notes": ["The remaining notes are on the crystal's structure and ground state.", "r²SCAN puts the magnetic metals Cr, Fe and Co too low in energy beside many of their compounds, so one that has been made can seem unstable, most of all where that element is among its competing phases.", "r²SCAN can give a metal moments that are too large, or that the real one lacks, and can choose the wrong order."], "caution": "Some of these results are doubtful; see the notes after them.", "values": {"log_moment_slope_with_log_volume": 2.31, "hydrostatic_bulk_modulus_GPa": 135}, "structure": {"cell": {"a": 6.616}, "sites": [["Mo", "4a", 0, 0, 0], ["Fe", "16e", 0.625, 0.625, 0.625], ["Ni", "4c", 0.25, 0.25, 0.25]], "relaxed_in": "r²SCAN", "starting_structure": "a calculated one from the Alexandria database"}, "ground_state": {"method": "r²SCAN", "program": "dft", "energy_above_hull_meV_per_atom": 235, "magnetic_order": "ferrimagnetic"}, "notes_on_the_results": {"notes": ["With 2% less and more volume (steps of 0.02 in ln V), and the shape and atoms relaxed, in the same magnetic order, the pressure changes by +2.97 and −2.44 GPa, which is a bulk modulus of 135 GPa.", "The integral of the spin density's size, which is 1.99 μB per atom, changes by −4.53% when squeezed and by +4.71% when stretched, so d ln m/d ln V is 2.31. The net moment changes by −0.308 and +0.345 μB per formula unit.", "Its elastic constants give a hydrostatic bulk modulus of 149 GPa instead, so the modulus and any slopes are rough."]}, "run_times": {"this_property": ["r²SCAN relaxation in a fixed cell, 3 runs (6 atoms, 11×11×11 k-mesh, spin-polarised, 3 steps): 12 to 18 s each on 16 vCPUs (Intel Xeon), summing to 42 s."]}}